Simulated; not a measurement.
{"material": "amorphous LaAlO₃", "defect": "Bi in place of La", "method": "These results are calculated by density functional theory, in the hybrid HSE06 unless a key names another functional. The film is modelled by 6 periodic cells, with no surface, which were chosen from 8 for a low energy and a wide gap. First the learned potential PET-MAD-S 1.6 quenched them from the melt at about 60 K/ps, with springs to keep hot anions from pairing. r²SCAN then aged each by keeping whichever of over 100 local disturbances lowered it, and r²SCAN+rVV10 relaxed it to zero stress. Plain r²SCAN then relaxed its atoms once more. Each site is a random La atom of a cell. The film only relaxes about the defect, and isn't melted or annealed with it, so an impurity that was there during growth may be bonded otherwise. Our plane-wave PAW DFT code relaxed each charge at fixed volume and spin, first in r²SCAN (500 eV) from distorted starts and from the neighbouring charges' structures, and then in HSE06 (450 eV) from the best of those, at the k-point (¼, ¼, ¼), with Γ too for the band edges. Spin–orbit coupling and zero-point motion are left out. Charged cells have Kumagai and Oba's correction, and vertical levels that of Gake et al., both in our own code, with the film's dielectric constants from perturbation theory in r²SCAN, at Γ in one to three of its cells.", "known_error": "In our tests, mostly on vacancies, H and main-group guests in oxides and nitrides, a site's thermodynamic level in HSE06 moved by 0.05 eV in VASP at the same structures (root mean square), by 0.2 in a cell four times as large, and by 0.2 with 60% more starts, which moved a mean of six sites by 0.1. Most hardly moved, and a few by 1 eV or more. Those starts moved HSE06's vertical levels by 0.4 eV, and formation energies in both HSE06 and r²SCAN by 0.2, apart from two sites in Si₃N₄. Where we compared them, HSE06's gaps of such cells lay from about 1.5 eV under measured ones (SiO₂ and AlN) to about 1 over (Nb₂O₅), so whether a level near an edge is in a real film's gap isn't settled.", "check_against_measurements": "In HSE06, eleven vertical levels in amorphous oxides were 0.9 eV from measured absorption, photoemission and detrapping energies (root mean square), which misses our bar of 0.6, though an absorption also has the attraction that these leave out. The error in a change was 1.2 eV, against 2.1 for predicting none. HSE06's thermodynamic levels in two silicate glasses failed against redox potentials in melts: under 80% of pairs were in order, and changes were worse than predicting none. A melt compensates each charge and these cells don't, and the errors follow the defect's charge, by about 1 eV for each unit.", "definitions": "A level is the Fermi level at which two relaxed charges are equal in energy, whatever barrier lies between them. A vertical level keeps the atoms of its first charge, and has no attraction between electron and hole. Each method's edges are its own highest filled and lowest empty levels of the same cell with nothing added. They can be tail states, and they and the film's own traps can lie on the miscoordinated atoms that a fast quench leaves. U is the level at which a charge gains an electron less that at which it loses one. It is given only at sites where every carrier is on or beside the defect, and the spin on the Bi changes in both steps with no bond between anions made or broken, so its mean needn't be the difference of the mean levels. A carrier counts as spread if under about half of it lies in a sphere of 15 atoms' volume. So small a cell can't hold a shallow, hydrogen-like state. A state with no unpaired electron is spin-restricted. Each method has its own state of each charge, which is the lowest that it found, except that one with a spread carrier has to be 0.7 eV lower to count, and one with a carrier trapped elsewhere 0.5 eV. Charges that weren't tried can be lower, as the film itself can trap further carriers. A bond is any contact within 0.45 Å of the covalent radii's sum that no third atom bridges at over 80°. Formation energies have the Fermi level at the method's own valence edge, and exchange atoms with rhombohedral Bi and double hcp La. They leave out what the glass itself gained, where undoing the defect shows a gain. If the Bi held all the change, its formal valence would be the charge plus 3. An atom's spin or share is that in its Voronoi cell.", "charges_tried": ["+2", "+1", "0", "−1"], "site": "4 of 6", "place_angstrom": [0.93, 6.02, 3.69], "bonds_of_the_La_that_was_there_in_r2scan": "O at 2.32, O at 2.44, O at 2.46, O at 2.50, O at 2.53, O at 2.69, O at 2.97 Å", "the_host_cells_atoms_by_number_of_bonds_in_r2scan": {"Al": {"4": 18, "5": 3}, "La": {"5": 1, "6": 6, "7": 10, "8": 4}, "O": {"3": 24, "4": 37, "5": 2}}, "structure_before_relaxing_made_from_the_r2scan_host": {"lattice_angstrom": [[11.902, 0.351, 0.035], [0.346, 11.219, -0.423], [0.026, -0.409, 11.36]], "positions_angstrom": {"Al1": [9.3, 8.89, 8.03], "Al2": [11.75, 7.16, 7.25], "Al3": [11.86, 4.49, 6.2], "Al4": [4.35, 1.67, 6.8], "Al5": [8.43, 8.56, 0.82], "Al6": [2.98, 4.96, 9.39], "Al7": [7.0, 9.37, 9.69], "Al8": [3.85, 4.18, 2.3], "Al9": [6.9, 2.57, 5.66], "Al10": [3.5, 7.81, 3.26], "Al11": [11.81, 8.93, 9.89], "Al12": [4.44, 10.61, 8.64], "Al13": [4.52, 2.49, 10.44], "Al14": [7.47, 3.2, 0.11], "Al15": [6.92, 3.77, 2.6], "Al16": [9.24, 3.97, 4.76], "Al17": [11.14, 1.96, 3.05], "Al18": [2.06, 10.48, 10.51], "Al19": [3.44, 1.39, 0.8], "Al20": [4.9, 1.44, 3.65], "Al21": [9.99, 2.93, 9.36], "La22": [5.13, 9.78, 1.43], "La23": [1.77, 1.89, 4.65], "La24": [2.36, 7.33, 0.39], "La25": [8.06, 5.72, 7.54], "La26": [3.8, 4.68, 5.91], "La27": [9.76, 8.42, 4.97], "La28": [6.03, 10.13, 5.41], "La29": [9.62, 0.05, 11.1], "La30": [11.67, 9.86, 2.2], "La31": [1.97, 9.15, 6.77], "La32": [8.18, 0.57, 3.15], "La33": [9.5, 5.98, 2.02], "La34": [11.05, 5.88, 10.09], "La35": [6.25, 5.96, 11.46], "La36": [5.01, 7.25, 8.21], "La37": [10.38, 0.74, 6.16], "La38": [7.34, 1.38, 8.5], "La39": [1.22, 1.65, 8.37], "La40": [6.2, 6.78, 4.0], "La41": [1.05, 3.59, 0.58], "O42": [6.67, 6.02, 9.24], "O43": [5.27, 9.36, 9.53], "O44": [6.36, 11.12, 3.05], "O45": [8.87, 2.27, 10.58], "O46": [7.46, 8.31, 5.11], "O47": [4.96, 0.54, 7.99], "O48": [7.23, 2.28, 1.58], "O49": [0.37, 2.91, 2.79], "O50": [3.19, 5.73, 7.82], "O51": [6.2, 2.88, 10.28], "O52": [7.64, 4.69, 0.99], "O53": [12.26, 10.57, 10.26], "O54": [4.11, 6.01, 10.33], "O55": [9.74, 10.0, 6.77], "O56": [2.66, 10.66, 8.82], "O57": [8.08, 4.72, 3.63], "O58": [3.86, 3.14, 0.79], "O59": [9.28, 10.05, 1.13], "O60": [11.23, 5.34, 0.81], "O61": [9.39, 4.5, 8.97], "O62": [1.52, 5.15, 10.35], "O63": [2.8, 2.41, 6.84], "O64": [12.05, 8.43, -0.02], "O65": [2.43, 5.17, 1.93], "O66": [9.97, 7.36, 7.38], "O67": [11.64, 3.03, 9.91], "O68": [3.3, 3.22, 9.47], "O69": [9.7, 1.56, 8.29], "O70": [3.51, 6.43, 4.32], "O71": [8.2, 3.64, 6.13], "O72": [6.38, 2.58, 3.97], "O73": [10.9, 7.7, 3.02], "O74": [7.8, 10.93, 9.62], "O75": [3.91, 0.74, 2.31], "O76": [11.94, 5.48, 7.62], "O77": [9.17, 7.18, 0.04], "O78": [2.93, 9.75, 0.13], "O79": [1.45, 4.36, 5.23], "O80": [5.48, 4.82, 2.44], "O81": [4.25, 0.88, 5.23], "O82": [11.83, 2.78, 6.47], "O83": [4.68, 8.94, 3.89], "O84": [0.63, 7.84, 8.44], "O85": [10.08, 10.42, 3.91], "O86": [5.85, 6.05, 6.28], "O87": [10.1, 9.11, 9.56], "O88": [4.31, 0.71, 10.6], "O89": [1.86, 8.15, 2.77], "O90": [4.45, 7.54, 1.73], "O91": [7.6, 8.51, 8.27], "O92": [3.75, 3.02, 3.64], "O93": [6.97, 8.97, -0.08], "O94": [0.71, -0.14, 6.87], "O95": [4.27, 9.36, 7.08], "O96": [5.56, 2.94, 6.74], "O97": [7.63, 7.64, 2.16], "O98": [1.78, 1.26, 0.33], "O99": [10.35, 1.06, 1.81], "O100": [12.06, 0.73, 3.94], "O101": [12.3, 7.82, 5.73], "O102": [7.41, 0.93, 6.06], "O103": [10.54, 5.09, 5.1], "O104": [9.74, 2.4, 4.11], "Bi105": [0.93, 6.02, 3.69]}}, "gap_in_hse06_ev": 5.37, "gap_in_r2scan_ev": 4.31, "levels": [{"charges": "+2/+1", "above_valence_edge_in_hse06_ev": 1.58, "below_conduction_edge_in_hse06_ev": 3.8, "above_valence_edge_in_r2scan_ev": 0.79}, {"charges": "+1/0", "above_valence_edge_in_hse06_ev": 0.99, "below_conduction_edge_in_hse06_ev": 4.38, "above_valence_edge_in_r2scan_ev": 0.4}, {"charges": "0/−1", "above_valence_edge_in_hse06_ev": 4.23, "below_conduction_edge_in_hse06_ev": 1.14, "above_valence_edge_in_r2scan_ev": 3.49}, {"charges": "+2/0", "above_valence_edge_in_hse06_ev": 1.28, "below_conduction_edge_in_hse06_ev": 4.09, "above_valence_edge_in_r2scan_ev": 0.6}], "vertical_levels": [{"from_charge": "+2", "to_charge": "+1", "above_valence_edge_in_hse06_ev": 3.34, "below_conduction_edge_in_hse06_ev": 2.03}, {"from_charge": "+1", "to_charge": "+2", "above_valence_edge_in_hse06_ev": -0.14, "below_conduction_edge_in_hse06_ev": 5.51, "notes_on_hse06": ["Here it lies within the valence band."]}, {"from_charge": "+1", "to_charge": "0", "above_valence_edge_in_hse06_ev": 2.24, "below_conduction_edge_in_hse06_ev": 3.14}, {"from_charge": "0", "to_charge": "+1", "above_valence_edge_in_hse06_ev": -0.09, "below_conduction_edge_in_hse06_ev": 5.46, "notes_on_hse06": ["Here it lies within the valence band."]}, {"from_charge": "−1", "to_charge": "0", "above_valence_edge_in_hse06_ev": 2.69, "below_conduction_edge_in_hse06_ev": 2.69}], "u_by_charge_in_hse06_ev": {"+1": -0.59, "0": 3.24}, "states_in_hse06": [{"charge": "+2", "unpaired_electrons": 0, "lowest_of_the_charges_tried_at_fermi_levels": "below 1.28 eV", "formation_energy_in_r2scan_ev": 5.08, "correction_included_in_hse06_ev": 0.27, "bonds_of_the_added_Bi": "O at 2.02, O at 2.05, O at 2.09, O at 2.21, O at 2.21, O at 2.23 Å", "unpaired_electrons_tried_in_either_method": [0], "starts": {"HSE06": 1, "r²SCAN": 12}, "largest_force_ev_per_angstrom": 0.019, "relaxed_positions_of_atoms_that_moved_over_0.15_angstrom": {"Al1": [9.35, 8.93, 7.84], "Al3": [11.69, 4.6, 6.13], "Al5": [8.62, 8.52, 0.85], "Al8": [3.7, 4.31, 2.45], "Al9": [6.82, 2.36, 5.67], "Al10": [3.63, 7.99, 3.36], "Al13": [4.43, 2.44, 10.62], "Al15": [6.77, 3.71, 2.67], "Al16": [9.11, 3.84, 4.76], "Al19": [3.31, 1.51, 1.08], "Al20": [5.06, 0.99, 3.74], "La22": [5.09, 9.94, 0.91], "La23": [1.68, 2.02, 4.54], "La25": [8.16, 5.66, 7.27], "La27": [9.84, 8.34, 4.74], "La28": [6.23, 9.92, 5.76], "La29": [9.66, 0.14, 10.91], "La30": [11.78, 10.14, 2.0], "La32": [8.21, 0.46, 2.98], "La33": [9.58, 5.74, 1.97], "La35": [6.44, 5.98, 11.21], "La38": [7.23, 1.5, 8.58], "La40": [6.38, 6.85, 3.91], "O42": [6.79, 6.1, 9.05], "O43": [5.34, 9.4, 9.72], "O44": [6.43, 10.87, 2.78], "O46": [7.65, 8.09, 5.28], "O47": [4.9, 0.55, 8.16], "O49": [0.17, 3.02, 2.71], "O50": [3.28, 5.56, 7.86], "O51": [6.08, 2.9, 10.39], "O55": [9.88, 9.91, 6.52], "O58": [3.67, 3.26, 0.96], "O59": [9.5, 10.02, 0.99], "O60": [10.94, 5.04, 0.43], "O61": [9.45, 4.5, 8.78], "O63": [2.84, 2.39, 6.68], "O64": [12.09, 8.36, -0.16], "O65": [2.26, 5.38, 2.11], "O67": [11.63, 2.84, 9.82], "O68": [3.23, 3.13, 9.57], "O70": [3.25, 6.55, 4.41], "O71": [8.09, 3.46, 6.13], "O72": [6.26, 2.38, 3.98], "O73": [11.37, 7.14, 3.05], "O75": [3.79, 0.77, 2.54], "O79": [1.19, 4.64, 5.02], "O80": [5.37, 4.83, 2.65], "O81": [4.44, 0.61, 5.34], "O82": [11.86, 2.87, 6.33], "O83": [4.86, 8.7, 4.36], "O84": [0.67, 7.96, 8.3], "O85": [10.2, 10.35, 3.72], "O87": [10.14, 9.18, 9.39], "O88": [4.27, 0.7, 10.99], "O89": [1.92, 8.24, 2.91], "O90": [4.51, 7.82, 1.82], "O91": [7.6, 8.8, 8.11], "O92": [3.41, 3.32, 3.83], "O93": [7.14, 8.92, -0.08], "O95": [4.29, 9.32, 7.29], "O97": [8.22, 7.72, 2.43], "O98": [1.68, 1.26, 0.55], "O100": [12.06, 0.79, 3.75], "O101": [12.43, 7.82, 5.62], "O102": [7.34, 0.76, 6.14], "O103": [10.19, 5.08, 5.31], "Bi105": [1.25, 6.33, 3.84]}}, {"charge": "+1", "unpaired_electrons": 1, "carriers": "on or beside the defect", "formation_energy_in_r2scan_ev": 5.87, "correction_included_in_hse06_ev": 0.07, "bonds_of_the_added_Bi": "O at 2.19, O at 2.23, O at 2.27, O at 2.31, O at 2.32, O at 2.43 Å", "atoms_with_most_spin": [{"atom": "O73", "spin": 0.32, "from_the_added_atom_angstrom": 2.3, "bonds": "Bi at 2.31, La at 2.46, La at 2.50, La at 2.60 Å"}, {"atom": "O79", "spin": 0.2, "from_the_added_atom_angstrom": 2.2, "bonds": "Al at 1.81, Bi at 2.19, La at 2.59, La at 2.65 Å"}, {"atom": "Bi105", "spin": 0.16}, {"atom": "O65", "spin": 0.1, "from_the_added_atom_angstrom": 2.4, "bonds": "Al at 1.79, Bi at 2.43, La at 2.58, La at 2.66 Å"}], "unpaired_electrons_tried_in_either_method": [1], "starts": {"HSE06": 1, "r²SCAN": 14}, "largest_force_ev_per_angstrom": 0.041, "relaxed_positions_of_atoms_that_moved_over_0.15_angstrom": {"O60": [11.04, 5.11, 0.62], "O70": [3.26, 6.55, 4.41], "O73": [11.09, 7.57, 3.07], "O79": [1.36, 4.5, 5.12], "O103": [10.38, 5.1, 5.21], "Bi105": [1.12, 6.26, 3.84]}}, {"charge": "0", "unpaired_electrons": 0, "carriers": "on or beside the defect", "lowest_of_the_charges_tried_at_fermi_levels": "above 1.28 eV and below 4.23 eV", "formation_energy_in_r2scan_ev": 6.27, "bonds_of_the_added_Bi": "O at 2.21, O at 2.23, O at 2.35, O at 2.46, O at 2.46 Å", "unpaired_electrons_tried_in_either_method": [0, 2], "starts": {"HSE06": 1, "r²SCAN": 20}, "largest_force_ev_per_angstrom": 0.032, "relaxed_positions_of_atoms_that_moved_over_0.15_angstrom": {"O60": [11.1, 5.18, 0.7], "O70": [3.22, 6.52, 4.41], "O73": [10.74, 7.82, 2.97], "Bi105": [1.11, 6.11, 3.84]}}, {"charge": "−1", "unpaired_electrons": 1, "carriers": "on or beside the defect", "lowest_of_the_charges_tried_at_fermi_levels": "above 4.23 eV", "formation_energy_in_r2scan_ev": 9.77, "correction_included_in_hse06_ev": 0.14, "bonds_of_the_added_Bi": "O at 2.27, O at 2.29, O at 2.52 Å", "atoms_with_most_spin": [{"atom": "Bi105", "spin": 0.54}], "other_minima": [{"uncorrected_energy_over_this_in_hse06_ev": 0.13, "unpaired_electrons": 1}], "unpaired_electrons_tried_in_either_method": [1], "starts": {"HSE06": 2, "r²SCAN": 15}, "largest_force_ev_per_angstrom": 0.012, "relaxed_positions_of_atoms_that_moved_over_0.15_angstrom": {"Al8": [3.89, 4.43, 2.53], "Al10": [3.6, 7.55, 3.11], "Al12": [4.49, 10.91, 8.97], "Al13": [4.53, 2.64, 10.58], "Al19": [3.42, 1.54, 0.92], "La28": [5.88, 9.99, 5.37], "La40": [6.35, 6.67, 3.99], "O43": [5.26, 9.44, 9.38], "O48": [7.38, 2.25, 1.54], "O58": [3.82, 3.27, 0.89], "O60": [11.02, 5.14, 0.57], "O69": [9.62, 1.69, 8.12], "O70": [3.94, 5.99, 3.9], "O73": [10.79, 7.86, 3.03], "O80": [5.61, 4.78, 2.29], "O83": [4.76, 8.71, 3.74], "O88": [4.38, 0.84, 10.77], "O89": [1.98, 8.07, 2.68], "O90": [4.46, 7.47, 1.52], "O95": [4.18, 8.94, 6.67], "O101": [12.21, 8.07, 5.86]}}]}